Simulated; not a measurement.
{"formula": "SeO2", "space_group": "P4_2/mbc", "property": "a structure, formation energy and energy above competing phases from up to four learned potentials", "method": {"name": "a look by learned potentials, starting from the crystal as relaxed in r²SCAN+rVV10", "program": "UPET 0.3.1; MACE 0.3.16; ASE 3.30", "run_in": "the learned potential PET-MAD", "as_run": ["Learned potentials relaxed the crystal again, with its symmetry kept, so the structure and all values here come from their relaxations and not from DFT's. They give no moments and no gap. This is PET-MAD's structure."], "in_general": "Up to four learned potentials, and not DFT, relax the crystal, its elements and its likeliest competing phases: PET-MAD 1.6 and PET-OMATPES, which learned r²SCAN, and PET-OMat and MACE-MPA-0, which learned PBE. The first that suits it gives the values. None has dispersion or tells magnetic orders apart. For nine in ten dense, nonmagnetic crystals, volume was within 1% of r²SCAN's, and energy above competing phases within 25 meV per atom. ASE relaxes each structure, and our own scripts compare their energies. A gas is taken as a solid, with a fixed correction to r²SCAN's gas in the potentials that learned that functional.", "caveats": ["This crystal's bonds form no network in three dimensions. If its parts are held together only weakly, the volume can be far off, since the energy then changes little with the gaps between them and no potential has dispersion."]}, "notes": ["potential | learned from | space group | volume (Å³ per atom) | formation energy (eV per atom) | height above the lowest mixture (meV per atom) | height above the formula's lowest other listed structure (meV per atom)", "This crystal's bonds form no network in three dimensions. If its parts are held together only weakly, the volume can be far off, since the energy then changes little with the gaps between them and no potential has dispersion.", "Fixed settings of the potentials' relaxations of a crystal and its competing phases, unless a run says otherwise: BFGS moves the atoms and the cell together, in steps of up to 0.15 Å, until the forces are under 0.003 eV/Å or ten energies in a row lie within 0.04 meV per atom. It stops after 300 steps, or fewer in a cell of over 20 atoms, and has then settled only if its energy moved by under 2 meV per atom in the last fifth of those steps."], "structure": {"cell": {"a": 8.283, "c": 5.065}, "sites": [["Se", "8h", 0.1352, 0.207, 0], ["O", "8g", 0.3622, 0.8622, 0.25], ["O", "8h", 0.0586, 0.8278, 0]], "relaxed_in": "r²SCAN+rVV10", "starting_structure": "a measured one from the Crystallography Open Database"}, "values": {"volume_in_a_learned_potential_at_its_own_relaxed_structure_in_Å³_per_atom": 15.21, "formation_energy_in_a_learned_potential_at_its_own_relaxed_structures_in_eV_per_atom": -0.697, "energy_above_competing_phases_in_a_learned_potential_at_its_own_relaxed_structures_in_meV_per_atom": -188}, "notes_on_the_results": {"notes": ["Learned potentials relaxed the crystal again, with its symmetry kept, so the structure and all values here come from their relaxations and not from DFT's. They give no moments and no gap. This is PET-MAD's structure.", "Relaxed SeO₂: space group P4_2/mbc, 24 atoms in the primitive cell, 15.21 Å³ per atom, 4.04 g/cm³", "{\"group\": \"P4_2/mbc\", \"cell\": {\"a\": 8.461, \"c\": 5.098}, \"sites\": [[\"Se\", \"8h\", 0.1358, 0.2077, 0], [\"O\", \"8g\", 0.3595, 0.8595, 0.25], [\"O\", \"8h\", 0.054, 0.8242, 0]]}", "Neighbours: Se has 3 O (1 at 1.63 and 2 at 1.81 Å) [SeO₃ trigonal pyramid]. O1 has 2 Se at 1.81 Å (122° apart). O2 has 1 Se at 1.63 Å.", "The strongest bonds, judged by their lengths, form chains, and the shortest contact between those is Se–O at 2.80 Å.", "PET-MAD | r²SCAN | P4_2/mbc | 15.21 | −0.697 | −188 | −7", "PET-OMATPES | r²SCAN | P4_2/mbc | 14.95 | −0.690 | −204 | −7", "PET-OMat | PBE | P4_2/mbc | 16.54 | −0.684 | −201 | −8", "MACE-MPA-0 | PBE | P4_2/mbc | 16.01 | −0.640 | −223 | −16", "Each potential's energies are on its own scale. It relaxed the elements too, and the listed phases that were likeliest to compete: 3 compounds of other formulas and 2 other structures of this formula. In PET-MAD the energy above these competing phases is −188 meV per atom, which is the height above the mixture.", "In PET-MAD and PET-OMATPES, the lowest mixture is 96% Se₄O₉ (structure by analogy, space group R-3) and 4% elemental Se (space group P3_121), by atoms. In PET-OMat and MACE-MPA-0, it is 93% Se₂O₅ (from the Materials Project, space group P2_1/c) and 7% elemental Se (space group P3_121), by atoms. In each potential, the formula's lowest other listed structure is SeO₂ (from the Materials Project, space group Pmc2_1).", "Relaxing the crystal took 22 steps in PET-MAD, 19 steps in PET-OMATPES (from PET-MAD's result), 25 steps in PET-OMat and 24 steps in MACE-MPA-0."]}, "run_times": {"this_calculation": ["The learned potentials MACE-MPA-0, PET-MAD, PET-OMat and PET-OMATPES, relaxation in each, 11 runs: from 23 s (3 atoms) to 97 s (36 atoms) on 4 vCPUs (AMD EPYC), summing to 11 min."]}}